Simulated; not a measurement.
{"property": "XPS core-level shifts at a defect", "host": "zinc-blende GaAs", "formula": "GaAs", "space_group": "F-43m", "defect": "Cu on a site of Ga next to a vacancy of As", "symbol": "Cu_Ga–v_As(-1)", "charge": -1, "series": ["Core-level shifts of Cu in zinc-blende GaAs", "Core-level shifts of the host's atoms around a guest on a site of Ga next to a vacancy of As in zinc-blende GaAs"], "method": "Every value is calculated by DFT, and not measured, in the plane-wave PAW program VASP 6.6.1. The cell has 216 sites, on a lattice from r²SCAN in our DFT code, with one mean-value k-point, a cutoff of 410 eV, a finer grid for the density than usual and the PAW files As_GW, Cu and Ga_GW. The Ga that gets a hole has Ga_d_GW instead, whose d shell is in the valence, both with the hole and without, but not in the relaxation or the table of atoms. The start is the lowest state of this charge in an earlier search of many sites, shapes and spins, in r²SCAN and HSE06. Its relaxation is in the meta-GGA r²SCAN, as a closed shell. That state's bonds, charges and core levels are used to choose at most three atoms, within 5.5 Å of the defect. On that structure, r²SCAN, the screened hybrid HSE06 and the GGA PBEsol give each one's binding energy as the difference of two total energies (ΔSCF), without and with a whole core hole. Its electron leaves the cell, the valence electrons relax, and the atoms and the other core electrons are held. The hole has no spin, and there is no spin–orbit coupling. Such an energy holds a constant of the PAW file, so only its shift is given, from a reference in the same supercell. Our own code aligns each cell with the perfect one by its far atoms' core levels, and takes out the potential of a charged defect's images, as Kumagai and Oba's point charges (Phys. Rev. B 89, 195205) in the crystal's calculated static permittivity. Bader charges are from critic2, with the smooth valence density summed in the whole density's basins, so they can differ from all-electron ones. The warm-ups start from neutral atoms' density, which in a charged cell draws a harmless warning from VASP's mixer (BRMIX).", "definitions": "A positive shift is to a higher binding energy. It's that between two peaks of one sample, with one Fermi level, in the limit of few defects. A defect that moves the Fermi level also moves all the peaks together, which isn't counted. A charged defect's own potential is counted, with no screening by free carriers or by a nearby defect of the other sign. The initial-state part is from the Kohn–Sham core level in the ground state, and the screening part is the rest, which is negative where the electrons screen the hole better than at the reference. The final state is the one that an SCF with a closed shell reached, and there are no satellites, widths or intensities. Few atoms lie beside a dilute defect, so a shift doesn't show that its peak could be seen. A small v is a vacancy.", "lab_check": "This method missed its lab check, whose mark was a mean miss of 25%. On 36 shifts of a host's atom with one or two known bonds changed, r²SCAN's mean miss was 0.63 eV, or 56% of the measured shifts' mean size (59% in HSE06 and 52% in PBEsol). Of the 34 that were measured at 0.3 eV or more, it gave 33 the right sign and 1 almost no shift, but it gave the smaller shift of Si–H in silicon the wrong sign. All are lines of O, C, Si, Ge or As, so no metal's line was checked, and none was measured at a lone defect in a bulk crystal. They are of the same bond at a surface, at an interface or in a film, where its strain, screening and charge differ. Our shift was too large in 13 of the 14 where our defect was charged (mostly O–H), and too small in 15 of the 22 where it was neutral. On 6 shifts between two forms of a guest, mostly in heavily doped or implanted samples, r²SCAN's mean miss was 2.55 eV (89%), with every sign right. Most of that miss is from two shifts in SiO₂ between forms of opposite charge, which it made about 2.5 times too large.", "known_error": "In our tests in r²SCAN, a cell about twice as large moved 35 shifts at 16 charged defects by a mean 0.02 eV (1.5% of their mean size) and at most 0.08, and 12 shifts at 6 neutral ones by a mean 0.04 eV (6%) and at most 0.15, at a deep defect in silicon. A cutoff of 600 eV with harder PAW files for the light elements moved 20 shifts by a mean 0.01 eV (0.7%). Like atoms' core levels in the perfect cells differ by up to 0.04 eV, and mostly by under 0.01, so a shift of under 0.1 eV means little. Searching 61 defects again, with three times the random moves, found a lower state at 7 of their 183 stable charges (4%).", "notes": ["Any electrons in the empty site are counted in its neighbours' Bader charges, and can be shared out unevenly among like atoms, so only their sum is reliable.", "With one k-point, atoms that should be alike beside a deep defect in silicon can differ in their places and shifts, and the most shifted of them is the one given. This host's narrow gap probably gives it the same error.", "This PAW file for As freezes the shallow 3d shell that holds the hole, which can put its shifts off, above all beside O or F. "], "lines": [{"line": "Cu 2p", "atom": "Cu1", "which": "the defect's own Cu", "neighbours_in_r²SCAN": "3 As at 2.30 to 2.31 Å", "Bader_charge_in_r²SCAN_e": 0.17, "against": "the line of Cu_Ga(-2) in the same crystal", "shift_eV": {"r²SCAN": 0.41, "HSE06": 0.46, "PBEsol": 0.31}, "agreement_between_methods": "The three methods agree on the sign. They span 0.15 eV, or 38% of their mean size.", "parts_in_r²SCAN_eV": {"initial_state": 0.11, "screening": 0.3}, "alignment_and_images_included_in_r²SCAN_eV": 0.12, "reference_sites_in_r²SCAN": [{"neighbours": "4 As at 2.35 to 2.36 Å", "Bader_charge_e": 0.18}]}, {"line": "As 3d", "atom": "As4", "which": "the As whose bonds the defect changes most, or one of several such, which is on or near a site of its own, 2.3 Å from the nearest part of the defect", "neighbours_in_r²SCAN": "1 Cu at 2.30 Å and 3 Ga at 2.41 to 2.43 Å", "Bader_charge_in_r²SCAN_e": -0.61, "against": "the line of As in the perfect crystal", "shift_eV": {"r²SCAN": -0.71, "HSE06": -0.75, "PBEsol": -0.65}, "agreement_between_methods": "The three methods agree on the sign. They span 0.10 eV, or 14% of their mean size.", "parts_in_r²SCAN_eV": {"initial_state": -0.73, "screening": 0.02}, "alignment_and_images_included_in_r²SCAN_eV": -0.23, "reference_sites_in_r²SCAN": [{"neighbours": "4 Ga at 2.45 Å", "Bader_charge_e": -0.67}]}, {"line": "Ga 2p", "atom": "Ga2", "which": "the Ga whose bonds the defect changes most, or one of several such, which is on or near a site of its own, 2.0 Å from the nearest part of the defect", "neighbours_in_r²SCAN": "3 As at 2.51 to 2.62 Å and 1 Ga at 2.95 Å", "Bader_charge_in_r²SCAN_e": 0.45, "against": "the line of Ga in the perfect crystal", "note": "With the hole the far atoms feel only part of the charge that they do of a hole in the perfect crystal (74% in PBEsol). So some charge may have fallen towards that hole, or another final state may lie close by, and this shift is less sure.", "shift_eV": {"r²SCAN": -0.39, "HSE06": -0.32, "PBEsol": -0.38}, "agreement_between_methods": "The three methods agree on the sign. They span 0.07 eV, or 19% of their mean size.", "parts_in_r²SCAN_eV": {"initial_state": -0.25, "screening": -0.14}, "alignment_and_images_included_in_r²SCAN_eV": -0.23, "reference_sites_in_r²SCAN": [{"neighbours": "4 As at 2.45 Å", "Bader_charge_e": 0.67}]}], "structure_in_r²SCAN": {"shape": "One Cu lies 0.34 Å from a 4-fold site of Ga, with 3 As at 2.30 to 2.31 Å. A 4-fold site of As is empty, 2.79 Å from the Cu.", "largest_force_eV_per_Å": 0.02, "triplet_above_the_closed_shell_at_this_structure_and_k_point_eV": 1.25, "references": {"Cu_Ga(-2)": "One Cu lies on a 4-fold site of Ga, with 4 As at 2.35 to 2.36 Å."}, "primitive_cell_Å": ["2.8340 -2.8341 0.0000", "-2.8340 0.0000 -2.8340", "2.8340 2.8341 0.0000"], "supercell_matrix": [[3, 6, 3], [3, 0, 3], [3, 0, -3]], "nearest_image_Å": 17}, "run_times": ["r²SCAN relaxation in VASP, with core levels and a triplet's single point, 2 runs (215 to 216 atoms): 2,149 to 2,757 s each on 16 vCPUs (AMD EPYC).", "r²SCAN relaxation of the perfect cell in VASP, with core levels (216 atoms): 655 s on 16 vCPUs (AMD EPYC).", "r²SCAN single point in VASP, and its Bader charges in critic2, 3 runs (215 to 216 atoms): 976 to 1,359 s each on 16 vCPUs (AMD EPYC).", "r²SCAN single points without a core hole and with each, in VASP, from a semilocal warm-up, 5 runs (215 to 216 atoms): 730 to 2,038 s each on 16 vCPUs (AMD EPYC).", "HSE06 single point without a core hole, in VASP, from a semilocal warm-up, 5 runs (215 to 216 atoms): 1,531 to 2,690 s each on 16 vCPUs (AMD EPYC, Intel Xeon).", "HSE06 single point with a core hole, in VASP, from a semilocal warm-up, 6 runs (215 to 216 atoms): 1,321 to 3,534 s each on 16 vCPUs (AMD EPYC, Intel Xeon).", "PBEsol single points without a core hole and with each, in VASP, from a semilocal warm-up, 5 runs (215 to 216 atoms): 564 to 1,096 s each on 16 vCPUs (AMD EPYC, Intel Xeon).", "PBEsol single point without a core hole, in VASP, from a semilocal warm-up (216 atoms): 140 s on 16 vCPUs (Intel Xeon)."]}